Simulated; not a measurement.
{"formula": "Ni3GaTe2", "space_group": "P6_3/mmc", "property": "orbital make-up of the electronic states", "method": {"name": "r²SCAN+rVV10, with Löwdin's projections of the states", "program": "our DFT code", "known_error": "In our tests on 61 crystals, our DFT code and VASP agreed within 0.05 eV on a centre and 1 point on a share nine times in ten, but another choice of orbitals often changes a share by 10 to 60% of itself, and typically moves a centre by 0.1 eV, or by 0.3 for an early metal's d and 0.7 for a metal's p."}, "notes": ["Our DFT code projects the states on free atoms' orbitals, made orthogonal by Löwdin's method, and our own script averages over energy, so counts and shares are approximate.", "A shell's centre is the mean energy of the middle 80% of its filled states, over all its element's atoms, and its marks are the means around their 10% and 90% points. Its count includes its share of the bonds, so a formally empty shell has one too.", "Energies are from the Fermi level, and states are counted down to −12 eV, or −17 for Ga 4s, Ga 4p, Te 5s and Te 5p. A shell may have gaps between its marks, so its centre is a mean and needn't be a level. Weight in a distant band can pull a mark far out, and the centre too.", "Densities of states are of both spins, and are converged to about 5%, except beside narrow peaks and in dips. Those at the Fermi level are averaged over about 0.1 eV, so beside a steep edge they take in its tail.", "The rest of the states lies in shells that aren't named, such as most elements' outer s, or in no orbital, as between the atoms. Most metals' empty p shells aren't projected on, so their neighbours' counts and shares take in part of that weight.", "These states are calculated without spin–orbit coupling, which would split Te 5p."], "values": {"filled_shells": {"Ni 3d": {"electrons_per_atom": 8.9, "centre_eV": -2.09, "lower_mark_eV": -4.0, "upper_mark_eV": -0.8}, "Ga 4s": {"electrons_per_atom": 1.3, "centre_eV": -7.42, "lower_mark_eV": -9.0, "upper_mark_eV": -3.1}, "Ga 4p": {"electrons_per_atom": 2.4, "centre_eV": null, "lower_mark_eV": null, "upper_mark_eV": -1.3}, "Te 5s": {"electrons_per_atom": 1.8, "centre_eV": -11.77, "lower_mark_eV": -12.9, "upper_mark_eV": -6.5}, "Te 5p": {"electrons_per_atom": 4.2, "centre_eV": -3.64, "lower_mark_eV": -6.0, "upper_mark_eV": -1.0}}, "states_at_the_fermi_level_per_eV_per_atom": 0.61, "mean_states_per_eV_per_atom_in_ranges_from_the_fermi_level": {"−1.5 to 0 eV": 1.29, "−0.3 to 0 eV": 0.54, "0 to 0.3 eV": 0.64, "0 to 1.5 eV": 0.37}, "shares_at_the_fermi_level_percent": {"Ni 3d": 60, "Te 5p": 30, "Ga 4p": 4, "Ga 4s": 2, "Te 5s": 1, "the rest": 4}, "states_at_the_fermi_level_per_eV_per_atom_of_its_element": {"Ni 3d": 0.73, "Ga 4s": 0.058, "Ga 4p": 0.16, "Te 5s": 0.017, "Te 5p": 0.55}}, "structure": {"cell": {"a": 3.935, "c": 16.152}, "sites": [["Ni", "2c", "1/3", "2/3", 0.25], ["Ni", "4e", 0, 0, 0.1695], ["Ga", "2d", "1/3", "2/3", 0.75], ["Te", "4f", "1/3", "2/3", 0.0953]], "relaxed_in": "r²SCAN+rVV10", "starting_structure": "a calculated one from the Open Quantum Materials Database"}, "ground_state": {"method": "r²SCAN+rVV10", "program": "our DFT code", "energy_above_hull_meV_per_atom": 0, "magnetic_order": "none"}, "notes_on_the_results": {"notes": ["Part of Ga 4p lies far down, among the s bands, which pull its lower mark down to −9.3 eV, and can pull its centre too, which comes out at −4.22 eV, so neither is given as a value.", "Within 1.5 eV of the Fermi level the density of states, per eV and atom and averaged over about 0.1 eV, is highest (2.96) at −1.25 eV. It stays above half of that from −1.43 to −1.02 eV. Within 1.5 eV of the Fermi level it is lowest (0.14) at the upper end of that range."]}, "run_times": {"this_property": ["Our DFT code, r²SCAN+rVV10 single point with density of states (12 atoms, 300 k-points, 1,444-point k-mesh for the density of states): 34 s on 16 vCPUs (Intel Xeon)."]}}